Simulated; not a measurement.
{"formula": "NH6AsO4", "space_group": "I-42d", "property": "relaxed structure and ground state", "method": {"name": "revPBE", "program": "dft", "in_general": "The crystal is relaxed with density functional theory in a plane-wave PAW code, using revPBE, a GGA functional, with spin. DFT starts from a learned potential's guess (PET-MAD or PET-OMat) where that lies near the starting structure, and from the starting structure too where the guess goes far. A few collinear magnetic orders are tried wherever a moment survives, and the relaxation keeps the starting symmetry unless such an order lowers it. All this is at 0 K, for perfectly ordered crystals, without zero-point energy, spin–orbit coupling, a Hubbard U or long-range dispersion forces.", "caveats": ["In the real crystal, the H of each of the shortest hydrogen bonds lies in one of two places at random. Here it lies midway between them."]}, "structure": {"cell": {"a": 7.556, "c": 8.918}, "sites": [["N", "4a", 0, 0, 0], ["H", "8d", 0.3453, 0.25, 0.125], ["H", "16e", 0.0196, 0.6118, 0.3162], ["As", "4b", 0, 0, 0.5], ["O", "16e", 0.0908, 0.6656, 0.858]], "relaxed_in": "revPBE", "starting_structure": "a calculated one from the Materials Project", "before_relaxation": {"space_group": "I-42d", "cell": {"a": 7.633, "c": 8.01}, "sites": [["N", "4a", 0, 0, 0], ["H", "8d", 0.3428, 0.25, 0.125], ["H", "16e", 0.0155, 0.6114, 0.323], ["As", "4b", 0, 0, 0.5], ["O", "16e", 0.0913, 0.6644, 0.8693]]}}, "values": {"volume_Å3_per_atom": 10.61, "density_g_per_cm3": 2.07, "formation_energy_eV_per_atom": -0.772, "band_gap_eV": 4.24, "least_direct_gap_eV": 4.28, "magnetic_order": "none"}, "notes_on_the_results": {"notes": ["Relaxed NH₆AsO₄: space group I-42d, 24 atoms in the primitive cell, 10.61 Å³ per atom, 2.07 g/cm³", "Neighbours: N has 4 H at 1.04 Å. H1 has 2 O at 1.22 Å (172° apart). H2 has 1 N at 1.04 Å, and faces 1 O at 1.89 Å (N–H···O 165°). As has 4 O at 1.72 Å [AsO₄ tetrahedron]. O has 1 H at 1.22 Å and 1 As at 1.72 Å.", "Formation energy: −0.772 eV per atom, from N₂ molecules, H₂ molecules, grey As (space group R-3m) and O₂ molecules.", "Magnetism: no moments survive from a start with parallel spins.", "Band gap (revPBE): 4.24 eV, indirect, from a point near k = (0.42, 0.42, 0.01) to Γ. The least direct gap is 4.28 eV, at Γ. Here k is in the reciprocal axes of the conventional cell."]}, "run_times": {"this_calculation": ["revPBE single point (24 atoms, 45 k-points, spin-polarised): 7 s on 4 vCPUs (AMD EPYC).", "revPBE relaxation, 2 runs (24 atoms, 45 k-points): 8 s (2 steps) and 51 s (19 steps) on 4 vCPUs (AMD EPYC).", "revPBE relaxation (24 atoms, 192 k-points, 2 steps): 14 s on 16 vCPUs (AMD EPYC).", "revPBE single point with band energies, 2 runs (24 atoms, 45 k-points): 6 s (bands at 14 k-points) and 10 s (bands at 38 k-points) on 4 vCPUs (AMD EPYC).", "Together these used 9.2 vCPU-minutes."]}}